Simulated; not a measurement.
{"formula": "C10H6O2N2F6", "space_group": "P-1", "property": "effective masses", "method": {"name": "r²SCAN+rVV10 without spin–orbit coupling or phonons, as the bare bands' conductivity masses, averaged over each edge's carriers at 300 K", "program": "The DFT code and BoltzTraP2 26.3.1"}, "notes": ["A carrier's mass is the harmonic mean over directions.", "The distance to the next band is the least at one k-point, among the states within 0.1 eV of the edge.", "Values are capped at 50 mₑ. A heavier mass is only rough, and the interpolation's noise can make it far too light.", "Coordinates of k are in the reciprocal axes of the conventional cell.", "The remaining notes are on the crystal's structure and ground state.", "In a crystal of molecules, the gap in r²SCAN+rVV10 was typically 35 to 45% narrower than by G₀W₀ in our tests."], "caution": "Some of these results are doubtful; see the notes after them.", "structure": {"cell": {"a": 5.079, "b": 5.027, "c": 9.766, "alpha": 93.91, "beta": 91.66, "gamma": 90.99}, "sites": [["C", "2i", 0.0192, 0.2027, 0.1047], ["C", "2i", 0.1894, 0.982, 0.9005], ["C", "2i", 0.1875, 0.7522, 0.3802], ["C", "2i", 0.2091, 0.1838, 1.0043], ["C", "2i", 0.2401, 0.5403, 0.2627], ["H", "2i", 0.1535, 0.5408, 0.7512], ["H", "2i", 0.3362, 0.9691, 0.8223], ["H", "2i", 0.37, 0.3265, 1.0056], ["O", "2i", 0.4681, 0.508, 0.229], ["N", "2i", 0.0249, 0.4072, 0.2112], ["F", "2i", 0.0673, 0.184, 0.612], ["F", "2i", 0.264, 0.6618, 0.501], ["F", "2i", 0.3272, 0.9748, 0.3632]], "relaxed_in": "r²SCAN+rVV10", "starting_structure": "a measured one from the Crystallography Open Database"}, "values": {"electron_mass_mₑ": 2.9, "electron_masses_by_direction_mₑ": {"at 27° from [110]": 1.4, "at 12° from [11−1]": 3.5, "at 4° from [1−10]": 20}, "electron_density_of_states_mass_mₑ": 3.9, "effective_density_of_conduction_states_at_300_K_per_cm3": 1.9e+20, "conduction_bottom_at": "Γ", "distance_to_the_next_conduction_band_eV": 0.67, "hole_mass_mₑ": 6.0, "hole_masses_by_direction_mₑ": {"at 8° from the normal to the bc plane": 3.6, "at 8° from b": 4.7, "normal to the ab plane": "over 50"}, "hole_density_of_states_mass_mₑ": 6.0, "effective_density_of_valence_states_at_300_K_per_cm3": 3.6e+20, "valence_top_at": "zone-boundary point k = (0, 0.5, −0.5)", "distance_to_the_next_valence_band_eV": 0.86}, "ground_state": {"method": "r²SCAN+rVV10", "program": "dft", "energy_above_hull_meV_per_atom": 213, "magnetic_order": "none"}, "notes_on_the_results": {"notes": ["Holes, whose edge lies at the zone-boundary point k = (0, 0.5, −0.5): 3.56 mₑ at 8° from the normal to the bc plane, 4.68 at 8° from b and 310 normal to the ab plane, with a harmonic mean of 6.03. Their density-of-states mass, with all bands and valleys, is 5.96 mₑ. At the edge's own wavevector, the next band lies 1.26 eV lower. Among the states within 0.1 eV of the edge, that vertical distance falls to about 0.86 eV.", "The remaining notes are on the crystal's structure and ground state.", "Its volume ends 10% smaller and its cell's b ends 7% shorter than in the measured structure from which it began. The calculation leaves out thermal and zero-point expansion."], "on_the_method": {"known_error": "We have no test on crystals of molecules or on bands as narrow as its holes', whose masses depend strongly on the functional, and whose real carriers often hop as small polarons."}}, "run_times": {"this_property": ["r²SCAN+rVV10 single point with band energies, 5 runs (26 atoms, 40 k-points): from 7 s (bands at 110 k-points) to 22 s (bands at 320 k-points) on 16 vCPUs, summing to 67 s.", "BoltzTraP2, band interpolation and Boltzmann transport (26 atoms, 2 bands, 639 irreducible k-points): 8 s on 4 vCPUs (AMD EPYC).", "Together these used 18 vCPU-minutes."]}}